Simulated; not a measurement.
{"formula": "LaAs2", "space_group": "P2_1/c", "property": "point defect", "of": {"defect": "O on As's site", "site": ["As", "4e", 0.4649, 0.15, 0.6704]}, "method": {"name": "HSE06 supercell at one k-point, with the atoms held where r²SCAN+rVV10 left them after a search in PBEsol, and corrected for its size", "program": "VASP 6.6.1, with our DFT code for the band gap and the permittivities, and pydefect 0.10.1 for the correction"}, "notes": ["Charges from +1 to −1 were calculated, in a supercell of 48 atoms whose images lie 11.0 Å apart. There, at one mean-value k-point, away from Γ, VASP relaxed eleven defect structures with PBEsol, and then, with r²SCAN+rVV10, the best at each charge that the defect held. A relaxation stops, often at its first step in the second functional, once it is predicted to gain under 4 meV more in the first or 8 meV in the second, and that gain is counted. One that runs out of steps may have up to 50 meV left. The size correction (after Kumagai and Oba) uses a static permittivity of 19 to 27 by axis. Of two sites it is on the one that is lowest at a charge of +1, by 0.42 eV in PBEsol. Its other charges were started only there, and on another site its levels may differ.", "Only the nearest neighbours are listed, so longer bonds may be left out.", "A shallow level's depth isn't the hybrid's own, since the model takes its mass and permittivity from the study in r²SCAN."], "caution": "Some of these results are doubtful; see the notes after them.", "values": {"host_band_gap_eV": 0.4, "stable_charges": [0, -1], "transition_levels": [{"charges": "0/-1", "above_valence_band_eV": 0.01, "below_conduction_band_eV": 0.39, "kind": "shallow acceptor"}]}, "structure": {"cell": {"a": 4.24, "b": 6.935, "c": 10.683, "beta": 106.6}, "sites": [["La", "4e", 0.0877, 0.1847, 0.361], ["As", "4e", 0.284, 0.6228, 0.4506], ["As", "4e", 0.4649, 0.15, 0.6704]], "relaxed_in": "r²SCAN+rVV10", "starting_structure": "a calculated one from the Materials Project"}, "ground_state": {"method": "r²SCAN+rVV10", "program": "our DFT code", "energy_above_hull_meV_per_atom": 0, "magnetic_order": "none"}, "notes_on_the_results": {"notes": ["VASP then ran HSE06 on two of the defect's structures and on the perfect cell, with the atoms held. Those are the states that were stable in r²SCAN or might become so, and the hybrid hasn't tested any other charge. The valence-band top is the perfect cell's highest level, moved by r²SCAN's step from its k-point to the true top, and the gap of 0.4 eV is HSE06's by our DFT code.", "As the Fermi level rises through the gap, the defect's charge goes from 0 to −1. (0/−1) is shallow: no deeper state of its hole was found, and a hydrogen-like model with a calculated band mass of 0.42 free-electron masses binds it by roughly 0.012 eV. No positive state was found to be stable in the gap.", "Counting from the valence-band top, the study from r²SCAN+rVV10's energies, in the same gap, has (0/−1) shallow, about 0.012 eV from the valence-band top by a hydrogen-like model.", "At a charge of −1, it has 3 La at 2.27 to 2.36 Å, where As had 1 As at 2.46 Å (of which 1 As is now 3.36 Å away), and lies 1.3 Å off the site.", "In HSE06 some of the charge is in a band at a charge of 0, so that state is left out.", "Much of the conduction-band bottom lies on La, whose 4f levels r²SCAN+rVV10 misplaces, so the defect's levels are less sure than usual.", "These further numbers aren't settled. A state at a charge of 0 isn't counted, since some of the charge is in a band. If it is counted, then by HSE06's own states, at 0 and −1, (0/−1) lies 0.17 eV inside the valence band. The energy of so spread a hole depends on the cell. At its one k-point, the perfect crystal's highest filled level lies 0.46 eV below the valence-band top, and the hole gains up to 0.11 eV by exchange with itself.", "The remaining notes are on the crystal's structure and ground state.", "In r²SCAN+rVV10, a gap as narrow as this crystal's is often half the real one, or less."], "on_the_method": {"known_error": "Twenty donors' levels were 0.13 eV from measured ones on average, but the eight deeper than 0.1 eV were 0.3 off and the worst 1.2."}}, "run_times": {"this_property": ["Our DFT code, r²SCAN single point, 2 runs (12 atoms): 11 s (36 k-points) and 24 s (126 k-points) on 4 vCPUs (AMD EPYC).", "Our DFT code, r²SCAN single point with band energies, 2 runs (12 atoms, 72 k-points): 12 s (bands at 47 k-points) and 20 s (bands at 157 k-points) on 16 vCPUs (AMD EPYC).", "Our DFT code, r²SCAN single point with band energies (12 atoms, 72 k-points, bands at 10 k-points): 15 s on 4 vCPUs (AMD EPYC).", "Our DFT code, HSE06 single point with band energies (12 atoms, 48 k-points, bands at 7 k-points): 5.4 min on 16 vCPUs (Intel Xeon).", "Our DFT code, r²SCAN single point with band energies (12 atoms, 72 k-points, bands at 4 k-points): 26 s on 4 vCPUs (Intel Xeon).", "Our DFT code, r²SCAN DFPT Γ-point phonons, permittivity and Born charges with their ground state (12 atoms, 72 k-points, further k-points of its own for the field's response): 2.4 min on 16 vCPUs (Intel Xeon).", "pydefect, finite-size charge corrections, 11 runs: 2 s each on 4 vCPUs (AMD EPYC), summing to 22 s.", "Its runs, timed or not, include those on the perfect crystal, and the semilocal search for the defect's structures."]}}